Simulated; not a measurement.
{"formula": "Sc2W2C3", "space_group": "C2/m", "property": "relaxed structure and formation energy", "method": {"name": "r²SCAN", "program": "our DFT code", "known_error": "On alloys and other crystals with few anions or none in our tests, it missed measured formation enthalpies by 0.05 eV per atom and volumes by 1.5% on average. Its competing phases and elements may have used any of our builds. Put on one zero, their energies agreed within 0.13 meV per atom in nine of ten, but about one magnetic run in fifty ended in another state."}, "notes": ["A learned potential took the relaxation's first steps, and DFT finished it. No distortion of lower symmetry was looked for, except any that an order of spins or orbitals brings, so the crystal may be unstable against one.", "The values with spin–orbit coupling rest on a further run, with no atom moved. All the others leave it out. In our tests on six compounds, our DFT code and VASP differed by 0.01 eV per atom on average in the coupling's effect on the formation energy.", "The hull is built from a list of measured and predicted phases of these elements, in the same method. Most of those were relaxed by a learned potential and then loosely by DFT, which in a few left the potential's cell as it was.", "In our tests the cohesive energies of 22 transition metals missed by 0.4 eV per atom on average, and a compound carries its elements' errors in proportion.", "The states at the Fermi level are averaged over about 0.1 eV.", "A label such as C1 counts that element's sites, in the structure's order.", "The formation energy is relative to hcp Sc (ferromagnetic in r²SCAN, unlike the real metal; the moments lower that metal by about 40 meV per Sc atom), bcc W and graphite."], "structure": {"cell": {"a": 11.106, "b": 3.255, "c": 5.433, "beta": 111.76}, "sites": [["Sc", "4i", 0.3792, 0, 0.6881], ["W", "4i", 0.1426, 0, 0.8529], ["C", "2a", 0, 0, 0], ["C", "4i", 0.2703, 0, 0.255]], "relaxed_in": "r²SCAN", "before_relaxation": {"source": "a guess, made by putting other elements into a structure that a learned potential had relaxed, and scaling its cell", "space_group": "C2/m", "cell": {"a": 10.769, "b": 3.268, "c": 5.451, "beta": 108.37}, "sites": [["Sc", "4i", 0.3844, 0, 0.6843], ["W", "4i", 0.1505, 0, 0.8744], ["C", "2a", 0, 0, 0], ["C", "4i", 0.2758, 0, 0.2438]]}}, "values": {"formation_energy_eV_per_atom": -0.45, "energy_above_hull_meV_per_atom": 57, "cohesive_energy_eV_per_atom": 7.14, "band_gap_eV": 0.0, "states_at_fermi_level_per_eV_per_atom": 0.28, "unenhanced_sommerfeld_coefficient_mJ_per_K2_per_mol_of_atoms": 0.66, "density_g_per_cm3": 8.99, "volume_Å3_per_atom": 13.03, "magnetic_order": "none", "formation_energy_with_spin_orbit_eV_per_atom": -0.438, "band_gap_with_spin_orbit_eV": 0.0, "states_at_fermi_level_with_spin_orbit_per_eV_per_atom": 0.27, "dimensions_of_bonding": 3, "is_polar": false, "nearest_neighbours_Å": {"W–C": 2.02, "Sc–C": 2.21}, "neighbours": {"Sc": "5 C (1 at 2.21, 2 at 2.37 and 2 at 2.43 Å), 7 W at 3.06 to 3.29 Å and 5 Sc (2 at 3.25, 2 at 3.27 and 1 at 3.46 Å)", "W": "4 C (1 at 2.02, 2 at 2.08 and 1 at 2.12 Å), 4 W (2 at 2.84 and 2 at 3.25 Å) and 7 Sc at 3.06 to 3.29 Å", "C1": "2 W at 2.02 Å (180° apart) and 4 Sc at 2.37 Å", "C2": "3 W (2 at 2.08 and 1 at 2.12 Å) and 3 Sc (1 at 2.21 and 2 at 2.43 Å)"}, "lowest_mixture_of_other_formulas": [{"formula": "Sc5W2C7", "space_group": "Cmmm", "share_of_atoms": 0.667, "formation_energy_eV_per_atom": -0.579, "structure_is_from": "OQMD"}, {"formula": "ScWC2", "space_group": "R-3m", "share_of_atoms": 0.191, "formation_energy_eV_per_atom": -0.476, "structure_is_from": "our own calculations"}, {"formula": "W", "share_of_atoms": 0.143}], "energy_above_that_mixture_meV_per_atom": 26}, "notes_on_the_results": {"notes": ["Through its 5 C, Sc shares edges with 5 Sc and 3 W, and corners with 2 Sc (Sc–C–Sc 180°) and 7 W. Through its 4 C, W shares edges with 3 Sc and 2 W, and corners with 7 Sc and 3 W (W–C–W 103 to 180°).", "The crystal lies 57 meV per atom above another structure of this formula, one from OQMD in space group C2/m too but with its atoms arranged differently. That structure has a formation energy of −0.507 eV per atom and 13.0 Å³ per atom, and is listed with 7 atoms in its primitive cell. On its own mesh of k-points, that structure's gap is zero in r²SCAN.", "No lower state came from starting with parallel spins.", "It has no gap, as the valence and conduction bands overlap, by at least 0.47 eV.", "With spin–orbit coupling it has no gap, as the valence and conduction bands overlap by at least 0.34 eV. Without it there is none, as they overlap by at least 0.47 eV. The two overlaps come from different k-points, so a change in them needn't all be the coupling's."]}, "run_times": {"relaxation_and_ground_state": ["The learned potential PET-MAD, first guess at the structure, which DFT may not use (7 atoms): 13 s on 4 vCPUs (AMD EPYC).", "Our DFT code, r²SCAN single point, 4 runs (7 atoms): from 14 s (384 k-points, light settings) to 26 s (384 k-points, spin-polarised, light settings) on 4 vCPUs (Intel Xeon), summing to 83 s.", "Our DFT code, r²SCAN single point (7 atoms, 1,024 k-points): 15 s on 16 vCPUs (Intel Xeon).", "Our DFT code, r²SCAN relaxation (7 atoms, 432 k-points, 7 steps): 7 s on 16 vCPUs (AMD EPYC).", "Our DFT code, r²SCAN single point with band energies, 2 runs (7 atoms, 525 k-points): 5 s (bands at 642 k-points) and 15 s (bands at 2,457 k-points) on 16 vCPUs (AMD EPYC).", "Our DFT code, r²SCAN single point with band energies, 2 runs (7 atoms, 525 k-points): 20 s (bands at 45 k-points) and 28 s (bands at 78 k-points) on 4 vCPUs (Intel Xeon).", "Our DFT code, r²SCAN single point with density of states (7 atoms, 225 k-points, 1,800-point k-mesh for the density of states): 6 s on 16 vCPUs (AMD EPYC).", "Our DFT code, r²SCAN+SOC single point with density of states (7 atoms, 225 k-points, 1,800-point k-mesh for the density of states): 16 s on 16 vCPUs (AMD EPYC).", "Our DFT code, r²SCAN+SOC single point with band energies (7 atoms, 225 k-points, bands at 14 k-points): 6 s on 16 vCPUs (AMD EPYC).", "Together these used 28 vCPU-minutes."]}}